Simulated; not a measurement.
{"material": "Hf0.5Zr0.5O2 with Ti on 12.5% of the cation sites, as a (001) film at 0% biaxial strain", "wanted": "its permittivity, stiffness and piezoelectric constants", "series": ["Hf0.5Zr0.5O2 with n Ti on cation sites, in a cell of 32 formula units, as a (001) film at 0% strain: the number n changes", "Hf0.5Zr0.5O2 with 4 X on cation sites, in a cell of 32 formula units, as a (001) film at 0% strain: the element X changes", "Fluorite oxides with 4 Ti on cation sites, in a cell of 32 formula units, as a (001) film at 0% strain: the host changes", "Hf0.5Zr0.5O2 with 4 Ti on cation sites, in a cell of 32 formula units, as a (001) film: the strain changes"], "method": "Plane-wave PAW DFT in our DFT code, at 0 K, in a neutral periodic cell of 32 formula units, Hf14Zr14Ti4O64, with a smooth cutoff centred at 570 eV (510 in HSE06). Structures were searched with the learned potential PET-MAD, and relaxed on the forces of r²SCAN+rVV10. The cations are in one fixed quasi-random arrangement. The search for the tetragonal phase leans against forms in which Hf and Zr lose their eighth bond, so such a form can lie lower. The film is a bulk cell with no surfaces, whose plane is held at this strain from the same composition's stress-free polar phase (positive is tensile). It can stretch and shear out of that plane. The other phases are clamped to that plane, each in the lowest of the orientations that fit it best. One that wasn't found may last in an orientation that fits less well. Values in r²SCAN, PBEsol and LDA are each relaxed again in that functional, on its own lattice. Gaps are between the last filled and the first empty level on four k-points that include Γ, after a search for lower electronic states, and HSE06's are on the r²SCAN+rVV10 structures. Optical permittivities and Born charges are by perturbation theory, on k-points that our DFT code refines. The ions' harmonic response, the stiffness and the Berry phases are by finite differences on the k-point (¼, ¼, ¼).", "definitions": "Permittivities are relative and at fixed strain, stiffnesses are at fixed field, and piezoelectric constants are the proper ones. All are those of one domain, with no part from moving walls, hopping defects or a change of phase. Axes 1, 2 and 3 are x, y and z, which lie along or near each cell's a, b and c. In the polar phase a is the long axis, and c points along the polarisation as counted from the fluorite structure. The tetragonal phase has a cell like the fluorite's, and its fourfold axis is that of its largest shift, which is usually a. d33f is along the normal of the film, with the plane across it clamped. A mean is a third of the trace. Stiffnesses are the slopes of the stress in the strained state, and C13 is that of σ3. The effective polar frequency is that at which one vibration with all the Born charges' strength would give the ions' part of the permittivity. The shifts are means along axis 3, for a field or a strain along it, and linearity is tested only there. Coordinations are Hoppe's effective ones.", "known_errors": ["Mean errors of r²SCAN+rVV10 against measurements at room temperature, with marks that were set beforehand: monoclinic and polar fluorites' static permittivity, 17% on 4 values (mark 25%); bulk yttria-stabilised zirconia's static permittivity, 21% on 4 values (mark 20%) and 44% on 1 change with doping, which misses; doped tetragonal and cubic films' static permittivity, 41% on 6 values (mark 25%), which misses; yttria-stabilised zirconia's optical permittivity, 9% on 1 value (mark 10%).", "For HfO2 and its alloys alone, the sizes were off by these amounts: static permittivity −31 to +145% (8 values).", "For ZrO2 and its alloys alone, the sizes were off by these amounts: static permittivity −11 to +27% (6 values); optical permittivity +9% (1 value).", "Laboratories differ by up to about half on these permittivities. Stiffnesses, piezoelectric constants, strained films and uncompensated vacancies weren't checked against measurements.", "Against denser k-meshes, in one or two doped cells, the semilocal permittivities, stiffnesses and e33 moved by 0.2% at most, and the shears' e by under 2%, but the one k-point splits tetragonal HfO2's two equal principal values by up to 6%.", "In 16 polar cells VASP, along our DFT code's patterns of shifts, differed on average by 2.9% in the ions' part of ε33, 3.7% in e33 and 0.6% in C33.", "In 3 doped hafnias, the standard deviation between two or three quasi-random arrangements was 0 to 2% in the monoclinic phase's mean static permittivity, 1 to 5% in the polar one's, 18 to 39% in the tetragonal one's and 7 to 43% in e33.", "In 5 doped zirconias, the standard deviation between two or three quasi-random arrangements was 0 to 1% in the monoclinic phase's mean static permittivity, 1 to 10% in the polar one's, 2 to 7% in the tetragonal one's and 3 to 32% in e33."], "doubts": ["Some of these results are doubtful; see the notes after them."], "phases": {"polar orthorhombic (Pca2₁)": {"mean_static_permittivity": {"r²SCAN+rVV10": 27.8, "r²SCAN": 29.2, "PBEsol": 29.2, "LDA": 26.4}, "static_permittivity_normal_to_the_film": {"r²SCAN+rVV10": 30.4, "r²SCAN": 32.3, "PBEsol": 30.9, "LDA": 26.9}, "static_permittivity_11_22_33": {"r²SCAN+rVV10": [22.9, 30.0, 30.4], "r²SCAN": [23.4, 31.8, 32.3], "PBEsol": [24.5, 32.2, 30.9], "LDA": [23.1, 29.2, 26.9]}, "mean_optical_permittivity": {"r²SCAN+rVV10": 5.14, "r²SCAN": 5.09, "PBEsol": 5.61, "LDA": 5.63}, "e33_C_per_m2": {"r²SCAN+rVV10": -2.24, "r²SCAN": -2.18, "PBEsol": -2.07, "LDA": -1.88}, "e31_C_per_m2": {"r²SCAN+rVV10": -3.5, "r²SCAN": -3.97, "PBEsol": -3.23, "LDA": -2.13}, "e32_C_per_m2": {"r²SCAN+rVV10": -2.57, "r²SCAN": -2.62, "PBEsol": -2.4, "LDA": -1.93}, "e15_C_per_m2": {"r²SCAN+rVV10": -0.52, "r²SCAN": -0.58, "PBEsol": -0.53, "LDA": -0.39}, "e24_C_per_m2": {"r²SCAN+rVV10": 0.68, "r²SCAN": 0.62, "PBEsol": 0.75, "LDA": 0.85}, "d33f_pm_per_V": {"r²SCAN+rVV10": -6.26, "r²SCAN": -6.02, "PBEsol": -6.03, "LDA": -5.03}, "C11_C22_C33_GPa": {"r²SCAN+rVV10": [295, 379, 369], "r²SCAN": [249, 373, 370], "PBEsol": [293, 365, 355], "LDA": [376, 397, 378]}, "C23_C13_C12_GPa": {"r²SCAN+rVV10": [110, 65, 103], "r²SCAN": [109, 52, 85], "PBEsol": [110, 71, 106], "LDA": [128, 108, 148]}, "C44_C55_C66_GPa": {"r²SCAN+rVV10": [86, 78, 123], "r²SCAN": [83, 66, 113], "PBEsol": [80, 74, 117], "LDA": [86, 89, 132]}, "gap_eV": {"r²SCAN+rVV10": 3.33, "r²SCAN": 3.35, "PBEsol": 2.95, "LDA": 2.97, "HSE06": 4.61}, "lattice_constants_A": {"r²SCAN+rVV10": [5.236, 4.996, 5.037], "r²SCAN": [5.266, 5.009, 5.055], "PBEsol": [5.225, 4.992, 5.029], "LDA": [5.171, 4.953, 4.983]}, "what_explains_them_in_r²SCAN+rVV10": {"angles_deg": [90.2, 89.8, 90.0], "volume_per_cation_site_A3": 32.94, "density_g_per_cm3": 7.863, "by_element": {"Ti": {"coordination": 6.0, "bond_A": 2.01, "bader_charge_e": 2.36, "mean_born_charge_e": 5.29, "shift_against_O_pm_per_MV_per_cm": 1.35, "shift_against_O_pm_per_percent_of_strain": -1.92}, "Hf": {"coordination": 6.7, "bond_A": 2.126, "bader_charge_e": 2.73, "mean_born_charge_e": 5.31, "shift_against_O_pm_per_MV_per_cm": 0.9, "shift_against_O_pm_per_percent_of_strain": -1.34}, "Zr": {"coordination": 6.7, "bond_A": 2.14, "bader_charge_e": 2.69, "mean_born_charge_e": 5.37, "shift_against_O_pm_per_MV_per_cm": 1.0, "shift_against_O_pm_per_percent_of_strain": -1.41}, "O": {"coordination": 3.3, "bond_A": 2.113, "bader_charge_e": -1.33, "mean_born_charge_e": -2.67}}, "mean_stress_in_the_plane_GPa": -0.1, "anions'_mean_polar_shift_A": 0.275, "effective_polar_frequency_per_cm": 287, "ions'_part_of_the_permittivity_33": {"linear": 25.3, "between fields of ±1 MV/cm": 25.3}, "with_the_ions_clamped": {"e33_C_per_m2": 0.66, "C33_GPa": 442}, "ions'_part_of_e33_C_per_m2": {"linear": -2.9, "between strains of ±0.5%": -2.9}}, "second_code": {"method": "VASP 6.6.1, in r²SCAN+rVV10 at 600 eV on a shifted 2×2×2 k-mesh, from its own forces, stresses and Berry phases at our DFT code's structure, with the ions free only along our DFT code's patterns of shifts", "ions'_part_of_the_permittivity_33": {"our DFT code": 25.31, "VASP": 24.76}, "e33_C_per_m2": {"our DFT code": -2.24, "VASP": -2.23}, "C33_GPa": {"our DFT code": 369, "VASP": 371}}}, "tetragonal (P4₂/nmc)": {"orientation": "It has its fourfold axis in the film's plane.", "mean_static_permittivity": {"r²SCAN+rVV10": 40.0, "r²SCAN": 40.6, "PBEsol": 40.1, "LDA": 41.2}, "static_permittivity_normal_to_the_film": {"r²SCAN+rVV10": 51.1, "r²SCAN": 50.9, "PBEsol": 50.5, "LDA": 52.9}, "static_permittivity's_principal_values": {"r²SCAN+rVV10": [18.7, 46.2, 54.9], "r²SCAN": [18.7, 49.3, 53.7], "PBEsol": [20.1, 46.8, 53.4], "LDA": [20.1, 47.4, 56.0]}, "mean_optical_permittivity": {"r²SCAN+rVV10": 5.04, "r²SCAN": 5.0, "PBEsol": 5.49, "LDA": 5.51}, "gap_eV": {"r²SCAN+rVV10": 3.72, "r²SCAN": 3.76, "PBEsol": 3.32, "LDA": 3.27, "HSE06": 5.02}, "lattice_constants_A": {"r²SCAN+rVV10": [5.236, 4.996, 5.063], "r²SCAN": [5.266, 5.009, 5.072], "PBEsol": [5.225, 4.992, 5.058], "LDA": [5.171, 4.953, 5.016]}, "share_of_Hf_and_Zr_with_eight_bonds_of_those_that_vacancies_allow": {"r²SCAN+rVV10": 0.5, "r²SCAN": 0.46, "PBEsol": 0.5, "LDA": 0.54}, "what_explains_them_in_r²SCAN+rVV10": {"angles_deg": [91.1, 88.0, 90.0], "volume_per_cation_site_A3": 33.08, "density_g_per_cm3": 7.83, "by_element": {"Ti": {"coordination": 4.7, "bond_A": 1.908, "bader_charge_e": 2.34, "mean_born_charge_e": 5.24, "shift_against_O_pm_per_MV_per_cm": 1.76}, "Hf": {"coordination": 6.3, "bond_A": 2.111, "bader_charge_e": 2.73, "mean_born_charge_e": 5.33, "shift_against_O_pm_per_MV_per_cm": 2.01}, "Zr": {"coordination": 6.6, "bond_A": 2.139, "bader_charge_e": 2.7, "mean_born_charge_e": 5.39, "shift_against_O_pm_per_MV_per_cm": 1.8}, "O": {"coordination": 3.1, "bond_A": 2.092, "bader_charge_e": -1.33, "mean_born_charge_e": -2.67}}, "mean_stress_in_the_plane_GPa": -2.6, "anions'_mean_tetragonal_shift_along_a_b_c_A": [0.33, 0.01, 0.02], "effective_polar_frequency_per_cm": 231, "ions'_part_of_the_permittivity_33": {"linear": 45.9, "between fields of ±1 MV/cm": 46.7}}}, "monoclinic (P2₁/c)": {"orientation": "It has its long axis (when stress-free) along the film's normal and its twofold axis in the film's plane.", "mean_static_permittivity": {"r²SCAN+rVV10": 21.3, "r²SCAN": 21.8, "PBEsol": 21.9, "LDA": 20.7}, "static_permittivity_normal_to_the_film": {"r²SCAN+rVV10": 16.9, "r²SCAN": 17.3, "PBEsol": 17.4, "LDA": 16.4}, "static_permittivity's_principal_values": {"r²SCAN+rVV10": [16.3, 23.3, 24.2], "r²SCAN": [16.7, 23.9, 24.8], "PBEsol": [16.9, 24.0, 24.9], "LDA": [16.0, 22.5, 23.5]}, "mean_optical_permittivity": {"r²SCAN+rVV10": 5.01, "r²SCAN": 4.97, "PBEsol": 5.43, "LDA": 5.45}, "gap_eV": {"r²SCAN+rVV10": 3.43, "r²SCAN": 3.39, "PBEsol": 3.04, "LDA": 3.07, "HSE06": 4.7}, "lattice_constants_A": {"r²SCAN+rVV10": [5.236, 4.996, 5.223], "r²SCAN": [5.266, 5.009, 5.248], "PBEsol": [5.225, 4.992, 5.235], "LDA": [5.171, 4.953, 5.185]}, "what_explains_them_in_r²SCAN+rVV10": {"angles_deg": [98.7, 89.9, 90.0], "volume_per_cation_site_A3": 33.77, "density_g_per_cm3": 7.67, "by_element": {"Ti": {"coordination": 6.0, "bond_A": 2.019, "bader_charge_e": 2.35, "mean_born_charge_e": 5.14, "shift_against_O_pm_per_MV_per_cm": 0.59}, "Hf": {"coordination": 6.8, "bond_A": 2.125, "bader_charge_e": 2.72, "mean_born_charge_e": 5.24, "shift_against_O_pm_per_MV_per_cm": 0.43}, "Zr": {"coordination": 6.7, "bond_A": 2.135, "bader_charge_e": 2.68, "mean_born_charge_e": 5.3, "shift_against_O_pm_per_MV_per_cm": 0.47}, "O": {"coordination": 3.4, "bond_A": 2.115, "bader_charge_e": -1.33, "mean_born_charge_e": -2.63}}, "mean_stress_in_the_plane_GPa": 0.1, "effective_polar_frequency_per_cm": 334, "ions'_part_of_the_permittivity_33": {"linear": 12.2, "between fields of ±1 MV/cm": 12.2}}}}, "r²SCAN+rVV10_structure_of_the_polar_phase": {"cell_A": [[10.472, 0.0, 0.0], [0.0, 9.993, 0.0], [0.036, -0.043, 10.073]], "fractional_positions": {"Ti": "0.9786 0.9963 0.9969; 0.7704 0.4914 0.7479; 0.4749 0.4991 0.4918; 0.5171 0.2589 0.2571", "Hf": "0.9832 0.9905 0.5012; 0.0167 0.7611 0.2485; 0.9853 0.4924 0.5017; 0.0146 0.2575 0.7486; 0.7358 0.7536 0.4981; 0.7338 0.2628 0.5045; 0.5144 0.7505 0.7468; 0.5168 0.7591 0.2485; 0.4835 0.4862 0.0061; 0.5193 0.2640 0.7512; 0.2670 0.9917 0.2467; 0.2343 0.7592 0.0018; 0.2339 0.7602 0.4984; 0.2346 0.2542 0.9978", "Zr": "0.0148 0.7599 0.7533; 0.9829 0.4898 0.9976; 0.0144 0.2569 0.2510; 0.7642 0.9898 0.7509; 0.7653 0.9950 0.2477; 0.7370 0.7545 0.9983; 0.7638 0.4903 0.2544; 0.7309 0.2605 0.0041; 0.4882 0.9937 0.9974; 0.4870 0.9924 0.5014; 0.2657 0.9905 0.7530; 0.2678 0.4917 0.7491; 0.2651 0.4882 0.2504; 0.2384 0.2584 0.4987", "O": "0.8649 0.8553 0.8735; 0.8838 0.8534 0.6225; 0.8651 0.8544 0.3726; 0.8915 0.8611 0.1193; 0.9314 0.5871 0.8167; 0.8155 0.5869 0.5745; 0.9338 0.5917 0.3232; 0.8164 0.5883 0.0735; 0.8593 0.3583 0.8693; 0.8888 0.3568 0.6244; 0.8653 0.3556 0.3763; 0.8832 0.3521 0.1236; 0.9348 0.0880 0.8260; 0.8171 0.0917 0.5732; 0.9320 0.0899 0.3228; 0.8192 0.0867 0.0646; 0.6143 0.8827 0.8713; 0.6342 0.8852 0.6223; 0.6161 0.8963 0.3722; 0.6375 0.8908 0.1225; 0.6870 0.6450 0.8107; 0.5627 0.6461 0.5612; 0.6839 0.6618 0.3183; 0.5670 0.6566 0.0705; 0.6139 0.3917 0.8837; 0.6497 0.3915 0.6412; 0.6061 0.3943 0.3873; 0.6293 0.3934 0.1353; 0.6782 0.1529 0.8296; 0.5707 0.1588 0.5755; 0.6808 0.1682 0.3182; 0.5657 0.1590 0.0837; 0.3657 0.8519 0.8733; 0.3852 0.8508 0.6229; 0.3672 0.8605 0.3723; 0.3878 0.8553 0.1232; 0.4343 0.5872 0.8235; 0.3182 0.5885 0.5640; 0.4344 0.5906 0.3251; 0.3161 0.5872 0.0711; 0.3653 0.3526 0.8754; 0.3951 0.3634 0.6204; 0.3678 0.3578 0.3742; 0.3873 0.3467 0.1297; 0.4351 0.0902 0.8179; 0.3181 0.0888 0.5686; 0.4368 0.1039 0.3172; 0.3146 0.0850 0.0642; 0.1109 0.8983 0.8834; 0.1336 0.8948 0.6269; 0.1164 0.8962 0.3766; 0.1385 0.8904 0.1292; 0.1839 0.6613 0.8205; 0.0695 0.6599 0.5703; 0.1848 0.6617 0.3189; 0.0667 0.6571 0.0700; 0.1147 0.3918 0.8736; 0.1371 0.3930 0.6240; 0.1151 0.3944 0.3746; 0.1341 0.3858 0.1229; 0.1849 0.1621 0.8156; 0.0668 0.1588 0.5690; 0.1842 0.1603 0.3155; 0.0630 0.1452 0.0633"}}, "notes_on_the_results": {"doubts": ["In every method the tetragonal cell has distorted with the cell's own period, and only 46 to 54% of the Hf and Zr that could have eight bonds keep them. That can halve its permittivity."]}, "run_times": ["one phase's search with PET-MAD, and its r²SCAN+rVV10 relaxations in our DFT code, 3 runs (96 atoms): 193 to 444 s each on 4 vCPUs (AMD EPYC).", "one phase's search with PET-MAD, and its r²SCAN+rVV10 relaxations in our DFT code, 3 runs (96 atoms): 168 to 699 s each on 8 vCPUs (AMD EPYC).", "one phase's r²SCAN+rVV10 relaxations in our DFT code as a clamped film, with starts and steps from PET-MAD, 3 runs (96 atoms): 191 to 664 s each on 8 vCPUs (AMD EPYC, Intel Xeon).", "r²SCAN+rVV10 relaxations and responses to fields and strains, for 3 phases, in our DFT code (96 atoms): 3,038 s on 16 vCPUs (AMD EPYC).", "the phases relaxed again in r²SCAN, in our DFT code, with steps from PET-MAD (96 atoms): 221 s on 8 vCPUs (AMD EPYC).", "r²SCAN relaxations and responses to fields and strains, for 3 phases, in our DFT code (96 atoms): 3,827 s on 16 vCPUs (Intel Xeon).", "the phases relaxed again in PBEsol, in our DFT code, with steps from PET-MAD (96 atoms): 205 s on 8 vCPUs (AMD EPYC).", "PBEsol relaxations and responses to fields and strains, for 3 phases, in our DFT code (96 atoms): 1,057 s on 16 vCPUs (AMD EPYC).", "the phases relaxed again in LDA, in our DFT code, with steps from PET-MAD (96 atoms): 202 s on 8 vCPUs (Intel Xeon).", "LDA relaxations and responses to fields and strains, for 3 phases, in our DFT code (96 atoms): 904 s on 16 vCPUs (AMD EPYC).", "HSE06 single points in our DFT code, with a search for lower electronic states (96 atoms): 29 s on one H100."]}